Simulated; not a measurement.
{"formula": "EuB6", "space_group": "Pm-3m", "property": "a first look at the mean thermal expansion and, from orthorhombic up, each axis's", "method": {"name": "quasi-harmonic phonons in a learned potential, starting from the crystal as relaxed in r²SCAN", "program": "the learned potential PET-OMat", "settings": {"potential": "PET-OMat"}, "run_in": "PET-OMat", "by_quantity": ["bulk modulus: PET-OMat, Reuss's bound at 300 K, on a structure that the potential relaxed and DFT didn't", "Grüneisen parameter, linear thermal expansion: PET-OMat, quasi-harmonic to first order, on a structure that the potential relaxed and DFT didn't, at 300 K", "heat capacity: PET-OMat, quasi-harmonic to first order, at constant pressure, on a structure that the potential relaxed and DFT didn't, at 300 K", "mean linear thermal expansion: PET-OMat, quasi-harmonic to first order, on a structure that the potential relaxed and DFT didn't"], "in_general": "The potential, not DFT, relaxes the crystal, whose phonons are calculated with it pulled and pushed. Grüneisen's relation gives the expansion, at the volume of 0 K. A potential's phonons can change erratically with strain. Which axis expands most is often wrong. The potential gives the forces and stresses. Our own scripts relax the crystal and take its compliance and force constants by finite differences, phonopy interpolates those, and the scripts sum over the modes.", "caveats": ["This first-order formula was chosen here over the full quasi-harmonic one because it matched measured expansions better, and this crystal may have been among those compared."]}, "notes": ["Thermal expansion, quasi-harmonic to first order, in the learned potential PET-OMat, which learned PBE. The potential itself relaxed the crystal, to 10.28 Å³ per atom, and every value here is for that structure, which DFT didn't relax. The phonons are on a dense mesh, with the crystal pulled and pushed a little. It leaves out electrons, spins, defects, melting and other changes of phase, and any anharmonicity beyond the modes' shift with strain. PET-OMat takes no spins as input, and learned mostly from parallel ones."], "structure": {"cell": {"a": 4.153}, "sites": [["Eu", "1a", 0, 0, 0], ["B", "6f", 0.2016, 0.5, 0.5]], "relaxed_in": "r²SCAN", "starting_structure": "a measured one from the Crystallography Open Database"}, "values": {"mean_linear_thermal_expansion_at_300_K_by_a_learned_potential_in_10⁻⁶/K": 7.9, "mean_linear_thermal_expansion_from_300_to_1000_K_by_a_learned_potential_in_10⁻⁶/K": 9.8, "mean_Grüneisen_parameter_at_300_K_by_a_learned_potential": 1.64, "thermal_pressure_coefficient_at_300_K_by_a_learned_potential_in_MPa/K": 3.65, "Reuss_bulk_modulus_at_300_K_by_a_learned_potential_in_GPa": "152.9 (and 153.6 at 0 K without vibrations)", "heat_capacity_at_constant_pressure_at_300_K_by_a_learned_potential_in_J/(K·mol_of_atoms)": 14.1, "thermal_expansion_along_a_at_300_K_by_a_learned_potential_in_10⁻⁶/K": 7.9, "thermal_expansion_along_b_at_300_K_by_a_learned_potential_in_10⁻⁶/K": 7.9, "thermal_expansion_along_c_at_300_K_by_a_learned_potential_in_10⁻⁶/K": 7.9}, "notes_on_the_results": {"notes": ["At 300 K the mean linear coefficient is 7.9 × 10⁻⁶/K. The mean coefficient is 6.0 at 100 K, 6.9 at 200 K, 8.8 at 400 K, 9.4 at 500 K, 10.1 at 700 K, 10.6 at 1000 K and 10.9 at 1300 K, and averages 9.8 from 300 to 1000 K. The modes and the stiffness are kept as at 0 K, so a real crystal's coefficient usually rises further when hot.", "At 300 K the coefficient is the mean Grüneisen parameter, 1.64, times the heat capacity, 2.23 J/(K cm³), over three times the bulk modulus, 153.1 GPa by Reuss's bound, all at the volume that zero-point motion gives at 0 K. The first two multiply to the thermal pressure coefficient, by which the pressure rises at fixed volume: 3.65 MPa/K.", "The lowest third of the modes, at 195 cm⁻¹ on average and with 57% of their kinetic energy on B, have a Grüneisen parameter of 2.46, and add 6.4 × 10⁻⁶/K to the mean coefficient. For the middle third (587 cm⁻¹, 100% on B) those are 0.58 and 0.9, and for the highest (961 cm⁻¹, 100% on B) 0.89 and 0.6.", "Zero-point motion changes the static crystal's volume by +0.97%, and warming to 300 K by a further +0.55%. That takes the bulk modulus from the static crystal's 153.6 GPa to 152.9. The heat capacity at 300 K is 14.0 J/(K·mol of atoms) at constant volume, and 14.1 at constant pressure."]}, "run_times": {"this_calculation": ["The learned potential PET-OMat, relaxation (7 atoms): 10 s on 4 vCPUs (AMD EPYC).", "The learned potential PET-OMat, relaxation, and quasi-harmonic phonons in supercells (7-atom unit cell): 66 s on 4 vCPUs (AMD EPYC).", "Together these used 5.1 vCPU-minutes."]}}